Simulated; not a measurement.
{"formula": "Ti2TaSi6", "space_group": "C222", "property": "relaxed structure and formation energy", "method": {"name": "r²SCAN", "program": "dft", "known_error": "On alloys and other crystals with few anions or none in our tests, it missed measured formation enthalpies by 0.05 eV per atom and volumes by 1.5% on average. Its competing phases and elements may have used any of our builds. Put on one zero, their energies agreed within 0.13 meV per atom in nine of ten, but about one magnetic run in fifty ended in another state."}, "notes": ["A learned potential took the relaxation's first steps, and DFT finished it. No distortion of lower symmetry was looked for, except any that an order of spins or orbitals brings, so the crystal may be unstable against one.", "The values with spin–orbit coupling rest on a further run, with no atom moved. All the others leave it out.", "The hull is built from a list of measured and predicted phases of these elements, in the same method. Most of those were relaxed by a learned potential and then loosely by DFT, which in a few left the potential's cell as it was.", "In our tests the cohesive energies of 22 transition metals missed by 0.4 eV per atom on average, and a compound carries its elements' errors in proportion.", "The states at the Fermi level are averaged over about 0.1 eV.", "A label such as Si1 counts that element's sites, in the structure's order.", "The formation energy is relative to ω-Ti (lower in r²SCAN than its usual form), bcc Ta and diamond Si.", "The TiSi₂ in the mixture lies 23 meV per atom below its usual form, which is in space group Fddd (COD 1532210).", "Our list of phases has no other structure of this formula, so none was compared."], "values": {"formation_energy_eV_per_atom": -0.512, "energy_above_hull_meV_per_atom": 10, "cohesive_energy_eV_per_atom": 5.55, "band_gap_eV": 0.0, "states_at_fermi_level_per_eV_per_atom": 0.27, "unenhanced_sommerfeld_coefficient_mJ_per_K2_per_mol_of_atoms": 0.63, "density_g_per_cm3": 5.82, "volume_Å3_per_atom": 14.11, "magnetic_order": "none", "formation_energy_with_spin_orbit_eV_per_atom": -0.51, "band_gap_with_spin_orbit_eV": 0.0, "states_at_fermi_level_with_spin_orbit_per_eV_per_atom": 0.27, "dimensions_of_bonding": 3, "is_polar": false, "nearest_neighbours_Å": {"Si–Si": 2.53, "Ti–Si": 2.58, "Ta–Si": 2.62}, "neighbours": {"Ti": "10 Si at 2.58 to 2.80 Å, 2 Ta at 3.21 Å and 2 Ti at 3.24 Å", "Ta": "10 Si (4 at 2.62, 4 at 2.72 and 2 at 2.75 Å) and 4 Ti at 3.21 Å", "Si1": "5 Si (2 at 2.57, 1 at 2.67 and 2 at 2.76 Å), 2 Ti at 2.58 Å and 3 Ta (2 at 2.72 and 1 at 2.75 Å)", "Si2": "5 Si at 2.53 to 2.82 Å, 4 Ti at 2.58 to 2.80 Å and 1 Ta at 2.62 Å"}, "lowest_mixture_of_other_formulas": [{"formula": "TiSi2", "space_group": "Cmcm", "share_of_atoms": 0.5, "formation_energy_eV_per_atom": -0.547, "structure_is_from": "the Materials Project"}, {"formula": "TiTa2Si6", "space_group": "C222", "share_of_atoms": 0.5, "formation_energy_eV_per_atom": -0.497, "structure_is_from": "Alexandria"}], "energy_above_that_mixture_meV_per_atom": 10}, "structure": {"cell": {"a": 4.737, "b": 8.172, "c": 6.563}, "sites": [["Ti", "4k", 0.25, 0.25, 0.6679], ["Ta", "2a", 0, 0, 0], ["Si", "4g", 0, 0.3367, 0], ["Si", "8l", 0.237, 0.4191, 0.3362]], "relaxed_in": "r²SCAN", "before_relaxation": {"source": "a calculated one from the Alexandria database", "space_group": "C222", "cell": {"a": 4.759, "b": 8.216, "c": 6.591}, "sites": [["Ti", "4k", 0.25, 0.25, 0.668], ["Ta", "2a", 0, 0, 0], ["Si", "4g", 0, 0.3364, 0], ["Si", "8l", 0.2378, 0.4187, 0.3364]]}}, "notes_on_the_results": {"notes": ["The relaxed crystal is itself among the listed phases, one from Alexandria.", "No lower state came from starting with parallel or opposed spins."]}, "run_times": {"relaxation_and_ground_state": ["The learned potential PET-MAD, first guess at the structure, which DFT may not use (9 atoms): 13 s on 4 vCPUs (AMD EPYC).", "r²SCAN single point, 8 runs (9 atoms): from 10 s (240 k-points, light settings) to 21 s (756 k-points) on 4 vCPUs (AMD EPYC), summing to 2.0 min.", "r²SCAN single point, 4 runs (18 atoms, spin-polarised, light settings): from 10 s (144 k-points) to 13 s (120 k-points) on 16 vCPUs (AMD EPYC), summing to 48 s.", "r²SCAN relaxation, 2 runs (9 atoms, 5 steps): 9 s (320 k-points) and 14 s (756 k-points) on 16 vCPUs (AMD EPYC).", "r²SCAN single point with band energies (9 atoms, 360 k-points, bands at 301 k-points): 12 s on 16 vCPUs (AMD EPYC).", "r²SCAN single point with density of states (9 atoms, 180 k-points, 1,440-point k-mesh for the density of states): 11 s on 16 vCPUs (AMD EPYC).", "r²SCAN+SOC single point with density of states (9 atoms, 180 k-points, 1,440-point k-mesh for the density of states): 30 s on 16 vCPUs (AMD EPYC).", "Together these used 42 vCPU-minutes."]}}